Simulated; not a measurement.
{"formula": "CaYCu4Si4", "space_group": "P4/mmm", "property": "electric field gradients and quadrupole couplings", "method": {"name": "r²SCAN", "program": "dft", "known_error": "In our tests on 74 crystals, 83 quadrupole couplings of various elements lay typically 10% from the measured ones, and within 25% four times in five, though small ones can be far off."}, "notes": ["The gradients are for atoms at rest. Vzz is the tensor's principal value of largest size. A coupling is the size of eQVzz/h, for the isotope's tabulated quadrupole moment Q (Stone, IAEA, INDC(NDS)-0833, 2021). A site's number counts its element's sites in the structure's order."], "caution": "Some of these results are doubtful; see the notes after them.", "values": {"sites": {"Ca": {"Vzz_1e21_V_per_m2": 0.41, "asymmetry": 0.0, "isotope": "43Ca", "quadrupole_coupling_size_MHz": 0.408, "highest_NQR_line_MHz": 0.087}, "Y": {"Vzz_1e21_V_per_m2": 1.74, "asymmetry": 0.0}, "Cu": {"Vzz_1e21_V_per_m2": -0.92, "asymmetry": 0.44, "Vzz_axis": "along c", "isotope": "63Cu", "quadrupole_coupling_size_MHz": 4.87, "highest_NQR_line_MHz": 2.51}, "Si1": {"Vzz_1e21_V_per_m2": 0.51, "asymmetry": 0.0}, "Si2": {"Vzz_1e21_V_per_m2": 1.1, "asymmetry": 0.0}}}, "structure": {"cell": {"a": 3.989, "c": 9.918}, "sites": [["Ca", "1a", 0, 0, 0], ["Y", "1d", 0.5, 0.5, 0.5], ["Cu", "4i", 0, 0.5, 0.251], ["Si", "2g", 0, 0, 0.3819], ["Si", "2h", 0.5, 0.5, 0.1196]], "relaxed_in": "r²SCAN", "starting_structure": "a calculated one, made by putting other elements into a structure from the Materials Project or the Crystallography Open Database and relaxing it with the learned potential PET-OMat"}, "ground_state": {"method": "r²SCAN", "program": "dft", "energy_above_hull_meV_per_atom": 0, "magnetic_order": "none"}, "notes_on_the_results": {"notes": ["At Cu, a coarser mesh of k-points changes the gradient by 7%.", "By Löwdin's projections, Cu's d orbitals hold 9.69 electrons, and dxy + dx²−y² − (dxz + dyz)/2 − dz² is +0.02, with z along the axis of Vzz. These counts move charge from anions to cations, so they compare only between sites with like neighbours, and to about 0.03 electron. A positive imbalance makes Vzz more positive, but uneven p orbitals, which aren't counted, often outweigh it.", "At Ca, Y, Si1 and Si2, a coarser mesh of k-points may change the gradient by up to a quarter, or by 0.04 × 10²¹ V/m² where it is small."]}, "run_times": {"this_property": ["r²SCAN single point with electric field gradients (10 atoms, 2,560 k-points): 10 s on 16 vCPUs (AMD EPYC).", "r²SCAN single point with electric field gradients (10 atoms, 1,152 k-points): 27 s on 4 vCPUs (AMD EPYC).", "r²SCAN single point (10 atoms, 588 k-points): 22 s on 4 vCPUs (AMD EPYC).", "Together these used 5.9 vCPU-minutes."]}}